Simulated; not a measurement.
{"formula": "(VO)3(AsO4)2·2H2O", "space_group": "P-1", "property": "orbital make-up of the electronic states", "method": {"name": "r²SCAN+U (U = 1 eV on V), with Löwdin's projections of the states", "program": "our DFT code", "known_error": "In our tests on eleven compounds of Cr to Ni, VASP's U, which acts on other orbitals than our DFT code's, gave the d states 1 to 9 points more of the valence edge, in one made the lowest empty state another band's, and moved the d states' centre up by up to 0.4 eV and the anion's p down by up to 0.6 in the five where those were compared, while another choice of orbitals often changes a share by 10 to 60% of itself."}, "notes": ["Our DFT code projects the states on free atoms' orbitals, made orthogonal by Löwdin's method, and our own script averages over energy, so counts and shares are approximate.", "A shell's centre is the mean energy of the middle 80% of its filled states, over all its element's atoms, and its marks are the means around their 10% and 90% points. Its count includes its share of the bonds, so a formally empty shell has one too.", "What a shell has below the lowest energy that is counted, as in the 2s bands of N, O and F, is left out, so its count can be short.", "Energies are from the valence-band top, and states are counted down to −12 eV, or −17 for As 4s. A shell may have gaps between its marks, so its centre is a mean and needn't be a level. Weight in a distant band can pull a mark far out, and the centre too.", "The U lowers the filled states of the shell that it acts on and raises the empty ones, so these figures depend on its size.", "The shares of the highest filled and the lowest empty state are means over any states that are degenerate with them. Those within 0.3 eV can differ, since a flatter band nearby can outweigh that state.", "The rest of the states lies in shells that aren't named, such as most elements' outer s, or in no orbital, as between the atoms. Most metals' empty p shells aren't projected on, so their neighbours' counts and shares take in part of that weight.", "The remaining notes are on the crystal's structure and ground state.", "r²SCAN+U can choose the wrong magnetic order, or give one to a crystal that really has none.", "A U can give moments to a compound with one d electron that really has none, as it does the metal SrVO₃, and VO₂, whose ions really pair."], "caution": "The crystal's structure or ground state is in some doubt; see the notes after the results.", "values": {"filled_shells": {"V 3d": {"electrons_per_atom": 2.9, "centre_eV": -3.52, "lower_mark_eV": -6.4, "upper_mark_eV": -0.3}, "H 1s": {"electrons_per_atom": 0.4, "centre_eV": -8.28, "lower_mark_eV": -9.2, "upper_mark_eV": -5.2}, "As 4s": {"electrons_per_atom": 0.5, "centre_eV": -10.01, "lower_mark_eV": -10.3, "upper_mark_eV": -8.4}, "As 4p": {"electrons_per_atom": 1.1, "centre_eV": -6.22, "lower_mark_eV": -7.1, "upper_mark_eV": -3.7}, "O 2p": {"electrons_per_atom": 4.9, "centre_eV": -4.07, "lower_mark_eV": -7.4, "upper_mark_eV": -2.1}}, "shares_within_0.3_eV_of_the_valence_band_top_percent": {"V 3d": 69, "O 2p": 28, "As 4p": 1, "the rest": 2}, "shares_within_0.3_eV_of_the_conduction_band_bottom_percent": {"V 3d": 76, "O 2p": 21, "As 4p": 1, "the rest": 2}, "shares_of_the_highest_filled_state_percent": {"V 3d": 63, "O 2p": 35, "the rest": 1}, "shares_of_the_lowest_empty_state_percent": {"V 3d": 77, "O 2p": 20, "As 4p": 1, "the rest": 2}, "other_spins_edge_below_the_valence_band_top_eV": 1.69, "other_spins_edge_above_the_conduction_band_bottom_eV": 0.8, "top_and_bottom_have_opposite_spins": false}, "structure": {"cell": {"a": 5.124, "b": 7.85, "c": 12.37, "alpha": 72.38, "beta": 80.47, "gamma": 85.9}, "sites": [["V", "2i", 0.017, 0.181, 0.1646], ["V", "2i", 0.2505, 0.7251, 0.2619], ["V", "2i", 0.4796, 0.2906, 0.3202], ["H", "2i", 0.1953, 0.5175, 0.6025], ["H", "2i", 0.2292, 0.7091, 0.5106], ["H", "2i", 0.2571, 0.8026, 0.0017], ["H", "2i", 0.3296, 0.9867, 0.9011], ["As", "2i", 0.1834, 0.3714, 0.886], ["As", "2i", 0.3292, 0.1311, 0.6097], ["O", "2i", 0.1137, 0.2777, 0.6535], ["O", "2i", 0.1198, 0.6739, 0.1334], ["O", "2i", 0.1643, 0.9879, 0.172], ["O", "2i", 0.18, 0.3451, 0.0265], ["O", "2i", 0.2287, 0.6427, 0.5917], ["O", "2i", 0.2491, 0.5903, 0.8147], ["O", "2i", 0.256, 0.9141, 0.6891], ["O", "2i", 0.2563, 0.2532, 0.2485], ["O", "2i", 0.2741, 0.8631, 0.9184], ["O", "2i", 0.3215, 0.1496, 0.4724], ["O", "2i", 0.3337, 0.5162, 0.3305], ["O", "2i", 0.3631, 0.8326, 0.3712], ["O", "2i", 0.4074, 0.2244, 0.8465]], "relaxed_in": "r²SCAN+U (U = 1 eV on V)", "starting_structure": "a calculated one from the Materials Project"}, "ground_state": {"method": "r²SCAN+U", "program": "our DFT code", "energy_above_hull_meV_per_atom": 0, "magnetic_order": "ferromagnetic", "kind_of_order_is_decided_in_this_method": false}, "notes_on_the_results": {"notes": ["The remaining notes are on the crystal's structure and ground state.", "The magnetic order is undecided, since the lowest states are too close to rank with confidence.", "The gap depends on the order: in r²SCAN+U and on the same k-points, another state, with opposed spins and no net moment, has a gap that is 0.11 eV wider.", "The electrons with a U may settle in several states, and this is the lowest that a search found in this cell."]}, "run_times": {"this_property": ["Our DFT code, r²SCAN+U single point with density of states (44 atoms, 60 k-points, 440-point k-mesh for the density of states, spin-polarised): 5.1 min on 16 vCPUs (AMD EPYC)."]}}